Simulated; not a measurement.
{"formula": "Rb4Sr3UO8", "space_group": "R-3m", "property": "electric field gradients and quadrupole couplings", "method": {"name": "r²SCAN", "program": "dft", "known_error": "In our tests on 74 crystals, 83 quadrupole couplings of various elements lay typically 10% from the measured ones, and within 25% four times in five, though small ones can be far off."}, "notes": ["The gradients are for atoms at rest. Vzz is the tensor's principal value of largest size. A coupling is the size of eQVzz/h, for the isotope's tabulated quadrupole moment Q (Stone, IAEA, INDC(NDS)-0833, 2021). A site's number counts its element's sites in the structure's order. The gradients are calculated with harder PAW data than usual, which can change the gradients at elements other than U by about a tenth.", "Spin–orbit coupling is left out, which can move the gradients at and beside U. In our tests it moved some heavy elements' by next to nothing, and Bi's in Bi₂Se₃ by over half.", "The remaining notes are on the crystal's structure and ground state.", "Where empty 5f levels set the gap, that in r²SCAN can be far narrower than a hybrid functional's, and we haven't tested it against measurement."], "caution": "Some of these results are doubtful; see the notes after them.", "values": {"sites": {"Rb1": {"Vzz_1e21_V_per_m2": -2.67, "asymmetry": 0.0, "isotope": "87Rb", "quadrupole_coupling_size_MHz": 8.62, "highest_NQR_line_MHz": 4.31}, "Rb2": {"Vzz_1e21_V_per_m2": -11.8, "asymmetry": 0.93, "isotope": "87Rb", "quadrupole_coupling_size_MHz": 38.0, "highest_NQR_line_MHz": 21.6}, "Sr": {"Vzz_1e21_V_per_m2": 14.5, "asymmetry": 0.64, "isotope": "87Sr", "quadrupole_coupling_size_MHz": 107, "highest_NQR_line_MHz": 17.2}, "U": {"Vzz_1e21_V_per_m2": 25.8, "asymmetry": 0.0, "Vzz_axis": "along c"}, "O1": {"Vzz_1e21_V_per_m2": 1.55, "asymmetry": 0.0, "isotope": "17O", "quadrupole_coupling_size_MHz": 0.96, "highest_NQR_line_MHz": 0.288}, "O2": {"Vzz_1e21_V_per_m2": 2.63, "asymmetry": 0.2, "isotope": "17O", "quadrupole_coupling_size_MHz": 1.63, "highest_NQR_line_MHz": 0.484}}}, "structure": {"cell": {"a": 7.353, "c": 19.475}, "sites": [["Rb", "3a", 0, 0, 0], ["Rb", "9e", 0.5, 0, 0], ["Sr", "9d", 0.5, 0, 0.5], ["U", "3b", 0, 0, 0.5], ["O", "6c", 0, 0, 0.23], ["O", "18h", 0.1393, 0.8607, 0.5595]], "relaxed_in": "r²SCAN", "starting_structure": "a calculated one from the Alexandria database"}, "ground_state": {"method": "r²SCAN", "program": "dft", "energy_above_hull_meV_per_atom": 45, "magnetic_order": "none"}, "notes_on_the_results": {"notes": ["Where the asymmetry is near 1, Vzz's sign and axis say little."]}, "run_times": {"this_property": ["r²SCAN single point with electric field gradients (16 atoms, 5×5×5 k-mesh, 800 eV cutoff): 60 s on 4 vCPUs (Intel Xeon)."]}}